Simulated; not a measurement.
{"formula": "TlLuMnSe3", "space_group": "Cmcm", "property": "effective masses", "method": {"name": "r²SCAN+rVV10 without spin–orbit coupling or phonons, as the bare bands' conductivity masses, averaged over each edge's carriers at 300 K", "program": "The DFT code and BoltzTraP2 26.3.1", "known_error": "We have no test on magnets, whose masses depend strongly on the functional."}, "notes": ["A carrier's mass is the harmonic mean over directions.", "The distance to the next band is the least at one k-point, among the states within 0.1 eV of the edge.", "The masses are averaged over magnetic domains.", "Spin–orbit coupling on its heavy atoms can change the masses markedly.", "The moments are held in their order, which a real crystal may have lost at 300 K. Another order, even of nearly the same energy, can halve or double a heavy mass.", "The remaining notes are on the crystal's structure and ground state.", "Without a U, the gap in r²SCAN+rVV10 of a compound with moments on an open d shell can be several times too narrow.", "r²SCAN+rVV10 can choose the wrong magnetic order, or give one to a crystal that really has none."], "values": {"electron_mass_mₑ": 1.6, "electron_masses_by_direction_mₑ": {"along c": 0.91, "along b": 2.4, "along a": 3.1}, "electron_density_of_states_mass_mₑ": 3.4, "effective_density_of_conduction_states_at_300_K_per_cm3": 1.6e+20, "distance_to_the_next_conduction_band_of_its_spin_eV": 0.0, "hole_mass_mₑ": 1.0, "hole_masses_by_direction_mₑ": {"along b": 0.75, "along a": 0.94, "along c": 1.9}, "hole_density_of_states_mass_mₑ": 2.1, "effective_density_of_valence_states_at_300_K_per_cm3": 7.8e+19, "distance_to_the_next_valence_band_of_its_spin_eV": 0.1}, "structure": {"cell": {"a": 4.049, "b": 14.303, "c": 10.777}, "sites": [["Tl", "4c", 0, 0.2551, 0.25], ["Lu", "4a", 0, 0, 0], ["Mn", "4c", 0, 0.5456, 0.25], ["Se", "4c", 0, 0.939, 0.25], ["Se", "8f", 0, 0.3689, 0.5509]], "relaxed_in": "r²SCAN+rVV10", "starting_structure": "a calculated one from the Open Quantum Materials Database"}, "ground_state": {"method": "r²SCAN+rVV10", "program": "dft", "energy_above_hull_meV_per_atom": 31, "magnetic_order": "antiferromagnetic"}, "notes_on_the_results": {"notes": ["The magnetic cell is twice as large as the crystal's primitive cell. That folds the bands, so the next band can be the same one, brought from another wavevector."]}, "run_times": {"this_property": ["r²SCAN+rVV10 single point with band energies, 9 runs (24 atoms, 72 k-points, spin-polarised): from 49 s (bands at 2 k-points) to 6.2 min (bands at 254 k-points) on 16 vCPUs (Intel Xeon), summing to 36 min.", "BoltzTraP2, band interpolation and Boltzmann transport (24 atoms, 22 bands, 730 irreducible k-points): 18 s on 4 vCPUs (AMD EPYC).", "Together these used 9.6 vCPU-hours."]}}